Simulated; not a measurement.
{"formula": "AgIn5S8", "space_group": "F-43m", "property": "point defect", "of": {"defect": "interstitial S"}, "method": {"name": "HSE06 supercell at one k-point, with the atoms held where r²SCAN left them after a search in PBEsol, and corrected for its size", "program": "VASP 6.6.1, with our DFT code for the band gap and the permittivities, and pydefect 0.10.1 for the correction"}, "notes": ["Charges from +4 to −2 were calculated, in a supercell of 56 atoms whose images lie 10.9 Å apart. There, at one mean-value k-point, away from Γ, VASP relaxed 25 defect structures with PBEsol, and then, with r²SCAN, the best at each charge that the defect held. A relaxation stops, often at its first step in the second functional, once it is predicted to gain under 4 meV more in the first or 8 meV in the second, and that gain is counted. One that runs out of steps may have up to 50 meV left. The size correction (after Kumagai and Oba) uses a static permittivity of 12.8, from our DFT code's perturbation theory with r²SCAN. That functional gives this crystal a direct gap of only 0.51 eV, so the permittivity is a rough one, from a coarse k-mesh that avoids the points of high symmetry.", "Each charge's spin was chosen at a k-point that splits degenerate levels, and in PBEsol unless another came close there, so a higher one may be the true one. Only its likeliest places were calculated, so a lower one may have been missed. Only the nearest neighbours are listed, so longer bonds may be left out.", "The remaining notes are on the crystal's structure and ground state.", "r²SCAN puts Cu's and Ag's filled d levels too high, so such a compound's gap is typically 0.6 to 1.1 eV too narrow, and can close."], "caution": "Some of these results are doubtful; see the notes after them.", "values": {"host_band_gap_eV": 0.95, "stable_charges": null, "transition_levels": [{"charges": "+3/+1", "above_valence_band_eV": null, "below_conduction_band_eV": null}, {"charges": "+1/0", "above_valence_band_eV": 0.45, "below_conduction_band_eV": 0.5}]}, "structure": {"cell": {"a": 10.882}, "sites": [["Ag", "4a", 0, 0, 0], ["In", "4c", 0.25, 0.25, 0.25], ["In", "16e", 0.6309, 0.6309, 0.6309], ["S", "16e", 0.3839, 0.3839, 0.3839], ["S", "16e", 0.8676, 0.8676, 0.8676]], "relaxed_in": "r²SCAN", "starting_structure": "a calculated one from the Materials Project"}, "ground_state": {"method": "r²SCAN", "program": "our DFT code", "energy_above_hull_meV_per_atom": 0, "magnetic_order": "none"}, "notes_on_the_results": {"notes": ["VASP then ran HSE06 on five of the defect's structures and on the perfect cell, with the atoms held. Those are the states that were stable in r²SCAN or might become so, and the hybrid hasn't tested any other charge. The valence-band top is the perfect cell's highest level, moved by r²SCAN's step from its k-point to the true top, and the gap of 0.9 eV is HSE06's by our DFT code.", "The study in r²SCAN has these doubts. The closed shell at a charge of +2 came out unstable beside a stable open one, from whose structure it wasn't started. So a lower form or spin of it may have been missed, and its energy and levels aren't settled. That charge may be the lowest in mid-gap, so the energy there isn't settled. The hybrid ran only on its structures, so a level beside a charge of +2 isn't settled here either.", "As the Fermi level rises through the gap, the defect's charge seems to go from +3 to +1, then 0. (+3/+1) isn't settled, and came out 0.23 eV above the valence-band top and 0.72 eV below the conduction-band bottom. It takes more than one electron at once (negative U), and there the charge +2 lies 0.31 eV higher. (+1/0) lies 0.45 eV above the valence-band top and 0.50 eV below the conduction-band bottom. No negative state was found to be stable in the gap.", "Counting from the valence-band top, the study from r²SCAN's energies, in the same gap, has (+3/+1) at 0.22 eV; (+1/0) at 0.57 eV. Not all of that study's levels are settled.", "At a charge of 0, it has 1 S at 2.00 Å, and one S atom has moved 1.0 Å away from it. At a charge of +1, with one unpaired electron and 62% of the atoms' spin on two S, it has 1 S at 1.98 Å, and one S atom has moved 0.9 Å away from it. At a charge of +3, with one unpaired electron and 59% of the atoms' spin on two S and one Ag, it has 2 S at 2.05 Å and 1 Ag at 2.45 Å, and one Ag atom has moved 0.8 Å away from it.", "At a charge of +4, HSE06 leaves a force of 0.8 eV/Å, net of any in the perfect cell, on an atom of a localised state that misses being stable by 0.09 eV, so that state might gain up to some tenths of an eV by relaxing.", "That near the valence-band top, and at so high a charge, (+3/+1) may not lie in the gap at all, given the error of the correction for the cell's size.", "The remaining notes are on the crystal's structure and ground state.", "Learned potentials relaxed some other structures of this formula and put them higher, and DFT didn't calculate them, so one may still be lower."], "on_the_method": {"known_error": "This sort of defect wasn't checked systematically, but donors' levels deeper than 0.1 eV were 0.3 eV from measured ones on average, and anion vacancies' 0.5 eV."}}, "run_times": {"this_property": ["Our DFT code, r²SCAN single point (14 atoms, 3×3×3 k-mesh): 5 s on 4 vCPUs (AMD EPYC 9R45).", "Our DFT code, HSE06 single point with band energies (14 atoms, 4×4×4 k-mesh, bands at 1 k-point): 77 s on 16 vCPUs (Intel Xeon).", "Our DFT code, HSE06 single point (14 atoms, 4×4×4 k-mesh): 43 s on 16 vCPUs (Intel Xeon).", "Our DFT code, r²SCAN single point with band energies (14 atoms, 4×4×4 k-mesh, bands at 4 k-points): 20 s on 4 vCPUs (Intel Xeon).", "Our DFT code, r²SCAN DFPT permittivity and Born charges with their ground state (14 atoms, 3×3×3 k-mesh): 5.4 min on 4 vCPUs (Intel Xeon).", "Our DFT code, r²SCAN DFPT Γ-point phonons with their ground state (14 atoms, 3×3×3 k-mesh): 10 min on 16 vCPUs (Intel Xeon).", "pydefect, finite-size charge corrections, 30 runs: 2 to 3 s each on 4 vCPUs (Intel Xeon), summing to 64 s.", "Its runs, timed or not, include those on the perfect crystal, and the semilocal search for the defect's structures."]}}